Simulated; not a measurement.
{"formula": "CuGaTe2", "space_group": "I-42d", "property": "point defect", "of": {"defect": "interstitial Ga"}, "method": {"name": "r²SCAN+rVV10 supercell at one k-point, searched from several starting structures in PBEsol, corrected for its size, and set against HSE06's band edges", "program": "VASP 6.6.1, with our DFT code for the band edges and the permittivity, and pydefect 0.10.1 for the correction", "known_error": "This sort of defect wasn't checked systematically, but donors' levels deeper than 0.1 eV were 0.4 eV from measured ones on average, and anion vacancies' 0.6 eV; formation energies were 0.5 eV off for Schottky and Frenkel pairs, nearly all in halides, and a like calculation of neutral oxygen vacancies was 0.8 eV off."}, "notes": ["Charges from +3 to −3 were calculated, in a supercell of 48 atoms whose images lie 11.2 Å apart. There, at one mean-value k-point, away from Γ, VASP relaxed 17 defect structures with PBEsol, and then, with r²SCAN+rVV10, the best at each charge that the defect held. A relaxation stops, often at its first step in the second functional, once it is predicted to gain under 4 meV more in the first or 8 meV in the second, and that gain is counted. One that runs out of steps may have up to 50 meV left. The size correction (after Kumagai and Oba) uses a static permittivity of 13.0 to 13.7 by axis.", "The remaining notes are on the crystal's structure and ground state.", "r²SCAN+rVV10 puts Cu's and Ag's filled d levels too high, so such a compound's gap is typically 0.6 to 1.1 eV too narrow, and can close.", "With spin–orbit coupling a gap in r²SCAN+rVV10 is usually too narrow, so it needn't be nearer the real one than the gap without."], "caution": "Some of these results are doubtful; see the notes after them.", "structure": {"cell": {"a": 5.998, "c": 11.964}, "sites": [["Cu", "4a", 0, 0, 0], ["Ga", "4b", 0, 0, 0.5], ["Te", "8d", 0.2383, 0.25, 0.125]], "relaxed_in": "r²SCAN+rVV10", "starting_structure": "a calculated one from the Materials Project"}, "values": {"host_band_gap_eV": 1.39, "stable_charges": [1, 0, -1], "transition_levels": [{"charges": "+1/0", "above_valence_band_eV": 1.24, "below_conduction_band_eV": 0.16}, {"charges": "0/-1", "above_valence_band_eV": 1.38, "below_conduction_band_eV": 0.02}], "formation_energy_with_fermi_level_at_valence_band_top_eV": {"+1": 1.45, "0": 2.68, "-1": 4.06, "-2": 5.75, "-3": 7.48}, "formation_energy_with_fermi_level_in_mid_gap_eV": 2.14, "growth_for_these_energies": {"favours_the_defect": "most", "chemical_potentials_from_elements_at_0_K_eV": {"Ga": -0.4}, "in_equilibrium_with": ["solid Cu₃Ga from the Materials Project", "solid GaTe from the Materials Project"]}, "opposite_growth": {"chemical_potentials_from_elements_at_0_K_eV": {"Ga": -1.12}, "in_equilibrium_with": ["elemental Te", "solid Cu₂GaTe₃ from Alexandria"], "adds_to_formation_energy_eV": 0.72}, "unpaired_electrons": {"+1": 0, "0": 1, "-1": 0}, "capture_of_a_carrier": {"charge_before": 0, "captures": "hole", "zero_phonon_line_eV": 1.24, "relaxation_energy_eV": 0.22, "mean_phonon_energy_meV": 14, "huang_rhys_factor": 16.1, "classical_barrier_to_nonradiative_capture_eV": 1.16, "emission_peak_if_radiative_eV": 1.02, "emission_width_at_300_K_eV": 0.25}}, "ground_state": {"method": "r²SCAN+rVV10", "program": "our DFT code", "energy_above_hull_meV_per_atom": 0, "magnetic_order": "none"}, "notes_on_the_results": {"notes": ["Aligned by the mean electrostatic potential, HSE06's valence-band top lies 0.40 eV below r²SCAN+rVV10's, and its conduction-band bottom 0.21 eV above r²SCAN+rVV10's, whose gap is 0.78 eV with the supercell's settings. These values leave out spin–orbit coupling, which narrows the ground state's gap by 0.19 eV. Unless it is said below, a deep level stays put while those edges move, so its depth changes by that edge's shift.", "At a charge of +1, it has 2 Cu at 2.51 Å, 2 Ga at 2.76 Å and 1 Te at 2.94 Å. At a charge of 0, with one unpaired electron and 58% of the atoms' spin on one Ga and three Te, it has 2 Cu at 2.53 Å, 2 Ga at 2.56 to 2.77 Å and 1 Te at 2.97 Å. At a charge of −1, it has 2 Ga at 2.47 to 2.73 Å and 2 Cu at 2.58 Å.", "At a charge of −3 it or the atoms near it can rearrange, but the best such structure that was found misses being stable by 0.63 eV where it comes nearest: it has 1 Ga at 2.36 Å, 2 Te at 2.46 to 2.62 Å and 1 Cu at 2.56 Å, and one Ga atom has moved 2.0 Å away from it.", "From its element at 0 K, whatever else that would form, it costs 0.40 eV less.", "At a charge of 0 the defect can capture a hole from the valence-band top, which frees 1.24 eV. The atoms then move, by 4.3 amu^½ Å in mass-weighted distance, and give 0.22 eV to phonons, so the emission peaks at 1.02 eV. Of that relaxation, 0.02 eV is the correction for the cell's size, mostly for the ions' polarisation beyond it. The motion and its forces are only those within the cell. By the forces that set off that motion, the phonons' mean energy is 14 meV, and so the Huang–Rhys factor is 16. That makes the band 0.13 eV wide at half its height in the cold, and 0.25 eV at 300 K. The two states' parabolas cross 1.2 eV up, which is the classical barrier to capture without light. Any error in HSE06's gap passes into these energies. Stiff modes rule the phonons' mean energy, so the Huang–Rhys factor is a lower bound. In our tests in GaN, this method's emission peaks were 0.15 to 0.9 eV too low.", "With the Fermi level at the valence-band top, the formation energy is 3.10 eV at a charge of +3 and 2.50 eV at +2. By these runs those charges are never stable, and in a larger cell the defect may not keep them.", "At a charge of −2, where it isn't stable, the last carriers may be the band's own, which only so small a cell holds near the defect. The level (0/−1) lies inside r²SCAN's own conduction band, and would leave the gap if it moved with that edge to HSE06's. The level (0/−1) lies so near the conduction-band bottom that the charge −1 may not be stable. The charge 0 is stable by only 0.07 eV, which is within this method's error, so it may not be stable at all. Each charge's spin was chosen in PBEsol, at a k-point that splits degenerate levels, so a higher one may be the true one. Only its likeliest places were calculated, so a lower one may have been missed. Only the nearest neighbours are listed, so longer bonds may be left out.", "The remaining notes are on the crystal's structure and ground state.", "Learned potentials relaxed some other structures of this formula and put them higher, and DFT didn't calculate them, so one may still be lower."]}, "run_times": {"this_property": ["Our DFT code, r²SCAN single point, 2 runs (8 atoms): 7 s (75 k-points) and 12 s (200 k-points) on 4 vCPUs (AMD EPYC).", "Our DFT code, r²SCAN single point with band energies, 3 runs (8 atoms): from 9 s (147 k-points, bands at 3 k-points) to 21 s (147 k-points, bands at 70 k-points) on 4 vCPUs (AMD EPYC), summing to 39 s.", "Our DFT code, HSE06 single point with band energies (8 atoms, 75 k-points, bands at 2 k-points): 49 s on 16 vCPUs (AMD EPYC).", "Our DFT code, r²SCAN DFPT Γ-point phonons, permittivity and Born charges with their ground state (8 atoms, 147 k-points, further k-points of its own for the field's response): 54 s on 16 vCPUs (AMD EPYC).", "pydefect, finite-size charge corrections, 23 runs: 1 to 3 s each on 4 vCPUs, summing to 54 s.", "Its runs, timed or not, include those on the perfect crystal, and any on an element, but not those behind its hull of competing phases."]}}